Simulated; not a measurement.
{"formula": "Sc5Bi4Te", "space_group": "I4/m", "property": "phonon-limited electrical resistivity", "method": {"name": "Harmonic phonons and their coupling to the electrons by linear response in PBEsol, with spin–orbit coupling, and then the Boltzmann equation, whose result our own script scales to the converged plasma energy", "program": "dft", "known_error": "In our tests on 16 heavy metals it gave 0.6 to 1.3 times the measured resistivities, and typically 0.85 times."}, "notes": ["The mesh of phonons stands for a supercell 12 Å wide. The electrons' smearing of 0.4 eV, with which the phonons were calculated, can hide a weak charge-density wave. For the sums over the Fermi surface, the phonons and their coupling were interpolated onto a much denser mesh.", "The resistivity that is given without an axis is the inverse of the conductivity's mean over directions, the mean free path is a mean too, and the plasma energy a root mean square.", "In our tests on 19 superconductors, which were without spin–orbit coupling, λ in PBEsol missed the value inferred from experiment by a factor of 1.4 on average.", "It's in PBEsol since we don't run r²SCAN's linear response with spin–orbit coupling."], "caution": "Some of these results are doubtful; see the notes after them.", "values": {"resistivity_300K_microohm_cm": 27, "resistivity_by_axis_300K_microohm_cm": {"a": 26, "c": 27}, "resistivity_rise_300K_percent_per_K": 0.36, "resistivity_77K_microohm_cm": 4.3, "resistivity_of_8nm_wire_along_best_of_three_axes_300K_microohm_cm": 46, "current_weighted_mean_free_path_300K_nm": 10, "drude_lifetime_300K_fs": 19, "electronic_thermal_conductivity_by_wiedemann_franz_300K_W_per_m_K": 27, "plasma_energy_eV": 3.1, "plasma_energy_by_axis_eV": {"a": 3.1, "c": 3.1}, "root_mean_square_fermi_speed_1e6_m_per_s": 0.53, "states_of_both_spins_at_fermi_level_per_eV_per_atom": 0.34, "electron_phonon_coupling_lambda": 0.19, "transport_electron_phonon_coupling": 0.23, "phonon_energy_below_which_half_of_the_transport_coupling_lies_meV": 21, "phonon_energy_below_which_half_of_the_resistivity_at_77K_lies_meV": 11}, "structure": {"cell": {"a": 9.421, "c": 5.958}, "sites": [["Sc", "2a", 0, 0, 0], ["Sc", "8h", 0.1986, 0.3992, 0], ["Bi", "8h", 0.1, 0.7006, 0], ["Te", "2b", 0, 0, 0.5]], "relaxed_in": "r²SCAN+rVV10", "starting_structure": "a calculated one from the Alexandria database"}, "ground_state": {"method": "r²SCAN+rVV10", "program": "dft", "energy_above_hull_meV_per_atom": 8, "magnetic_order": "none"}, "notes_on_the_results": {"notes": ["The values aren't for the structure given, but for the one to which it relaxes again in PBEsol without dispersion forces or spin–orbit coupling, where its volume is 2.3% smaller.", "In μΩ cm, the resistivity is 1207 times the transport coupling, λ_tr, over the square of the plasma energy in eV, times 0.96 for how fully 300 K excites the phonons, and times 0.99 for the rest: the current favours the states that scatter least, and the bands change within kT of the Fermi level. The rise with temperature and the value at 77 K are by Ziman's formula, which at 77 K lay 10 to 80% above the full Boltzmann equation in our tests.", "The wire is a square one along c, the best of three directions at right angles, whose walls scatter every electron diffusely. Wires in other directions may differ: in our two tests on cubic metals, they gave up to 7% more in NiAl, and about twice as much in ReO₃.", "The mean free path isn't scaled to the converged plasma energy, and its convergence with the mesh for the Fermi surface wasn't checked. With an eighth of the points on the mesh for the Fermi surface, the resistivity comes out 1% lower, and the wire's differs by 1%. The full mesh's density of states is within 3% of the converged one. The phonons' own mesh wasn't refined."]}, "run_times": {"this_property": ["PBEsol single point, 2 runs (10 atoms): 6 s (32 k-points) and 29 s (360 k-points) on 4 vCPUs (Intel Xeon).", "PBEsol relaxation (10 atoms, 160 k-points, 5 steps): 7 s on 16 vCPUs (AMD EPYC).", "PBEsol+SOC DFPT electron–phonon coupling with its ground state, Boltzmann resistivity and Eliashberg equations (10 atoms, 6×6×6 k-mesh, 2×2×2 q-mesh, 14×14×14 fine k- and q-mesh): 2.4 h on 60 vCPUs (Intel Xeon).", "Together these used 145 vCPU-hours."]}}